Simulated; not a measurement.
{"formula": "CsPaTe2Cl", "space_group": "P2_1/m", "property": "relaxed structure and formation energy", "method": {"name": "r²SCAN+rVV10", "program": "dft", "known_error": "On compounds of Pa to Cm in our tests, with or without rVV10, it missed over 50 measured formation enthalpies by 0.07 to 0.08 eV per atom and 147 volumes by 2.2% on average. Its competing phases and elements may have used any of our builds. Put on one zero, their energies agreed within 0.13 meV per atom in nine of ten, but about one magnetic run in fifty ended in another state."}, "notes": ["A learned potential took the relaxation's first steps, and DFT finished it. No distortion of lower symmetry was looked for, except any that an order of spins or orbitals brings, so the crystal may be unstable against one.", "The values with spin–orbit coupling rest on a further run, with no atom moved and the spins started along c. All the others leave it out. With Pa to Cm we haven't tested the coupling's effect on the formation energy against measurement, and it can differ much between functionals and between programs.", "The hull is built from a list of measured and predicted phases of these elements, in the same method. Most of those were relaxed by a learned potential and then loosely by DFT, which in a few left the potential's cell as it was.", "In our tests the cohesive energies of Th to Cm missed by up to 1 eV per atom.", "A label such as Te1 counts that element's sites, in the structure's order.", "The formation energy is relative to bcc Cs, tetragonal Pa, trigonal Te and Cl₂ molecules.", "Our list of phases has no other structure of this formula, so none was compared.", "Few compounds of Pa have been made, so a missing competing phase is likelier than usual.", "A partly filled 5f shell has several states in r²SCAN, and a calculation can end in one that is up to 0.1 eV per atom above the lowest, with another gap and another ranking of the magnetic orders.", "The moments on protactinium are the spins alone, without the orbital moment, which opposes the spin and is usually as large or larger. The real moments on protactinium, and their order, may be quite different, or they may vanish.", "Protactinium has no stable isotope, so this crystal is radioactive.", "Its gap is called direct or indirect in the zone of the magnetic cell, which is twice as large as the crystal's primitive cell and folds its bands. r²SCAN puts the filled 5f levels of protactinium too high and the empty ones too low, so the real gap may be much wider than r²SCAN's.", "With spin–orbit coupling a gap in r²SCAN+rVV10 is usually too narrow, so it needn't be nearer the real one than the gap without.", "r²SCAN+rVV10 can choose the wrong magnetic order, or give one to a crystal that really has none."], "caution": "Some of these results are doubtful; see the notes after them.", "structure": {"cell": {"a": 9.495, "b": 4.522, "c": 9.856, "beta": 110.02}, "sites": [["Cs", "2e", 0.1798, 0.25, 0.2835], ["Pa", "2e", 0.3481, 0.25, 0.8026], ["Te", "2e", 0.6064, 0.25, 0.3825], ["Te", "2e", 0.6949, 0.25, 0.9904], ["Cl", "2e", 0.0597, 0.25, 0.6607]], "relaxed_in": "r²SCAN+rVV10", "before_relaxation": {"source": "a calculated one from the Alexandria database", "space_group": "P2_1/m", "cell": {"a": 9.807, "b": 4.481, "c": 10.35, "beta": 105.94}, "sites": [["Cs", "2e", 0.2254, 0.25, 0.3189], ["Pa", "2e", 0.3388, 0.25, 0.8363], ["Te", "2e", 0.6383, 0.25, 0.3569], ["Te", "2e", 0.6674, 0.25, 0.9558], ["Cl", "2e", 0.0595, 0.25, 0.7626]]}}, "values": {"formation_energy_eV_per_atom": -1.548, "energy_above_hull_meV_per_atom": 22, "cohesive_energy_eV_per_atom": 4.34, "band_gap_eV": 0.77, "gap_is_direct": true, "least_direct_gap_eV": 0.77, "density_g_per_cm3": 5.47, "volume_Å3_per_atom": 39.76, "magnetic_order": "antiferromagnetic", "kind_of_order_is_decided_in_this_method": true, "net_moment_μB_per_formula_unit": 0.0, "formation_energy_with_spin_orbit_eV_per_atom": -1.545, "band_gap_with_spin_orbit_eV": 0.59, "dimensions_of_bonding": 3, "is_polar": false, "nearest_neighbours_Å": {"Pa–Cl": 2.61, "Pa–Te": 3.03, "Cs–Cl": 3.38}, "neighbours": {"Cs": "2 Cl at 3.38 Å (84° apart), 6 Te (5 at 3.83 to 4.00 and 1 at 4.52 Å) and 2 Cs at 4.52 Å [1 more Cl at 4.25 Å]", "Pa": "1 Cl at 2.61 Å and 5 Te (2 at 3.03, 2 at 3.16 and 1 at 3.18 Å) [PaClTe₅ octahedron, angles 86 to 97°]", "Te1": "2 Pa at 3.03 Å (97° apart) and 3 Cs (1 at 3.83 and 2 at 3.94 Å)", "Te2": "3 Pa (2 at 3.16 and 1 at 3.18 Å) and 3 Cs (2 at 4.00 and 1 at 4.52 Å)", "Cl": "1 Pa at 2.61 Å and 2 Cs at 3.38 Å"}, "lowest_mixture_of_other_formulas": [{"formula": "Cs2Pa2Te5", "space_group": "Cmce", "share_of_atoms": 0.545, "formation_energy_eV_per_atom": -1.224, "structure_is_from": "Alexandria"}, {"formula": "Cs2PaCl6", "space_group": "P-3m1", "share_of_atoms": 0.3, "formation_energy_eV_per_atom": -2.435, "structure_is_by_analogy": true}, {"formula": "CsPa2Te5", "space_group": "I4/mcm", "share_of_atoms": 0.097, "formation_energy_eV_per_atom": -1.154, "structure_is_from": "OQMD"}, {"formula": "Pa7Te12", "space_group": "P-6", "share_of_atoms": 0.058, "formation_energy_eV_per_atom": -1.039, "structure_is_by_analogy": true}], "energy_above_that_mixture_meV_per_atom": 22}, "notes_on_the_results": {"notes": ["The crystal's relaxation moved far from the starting structure.", "Through its 5 Te and 1 Cl, Pa shares edges with 4 Pa. That count leaves out Cs.", "Spin–orbit coupling changes the gap by at most a third, and on average narrows the direct gaps by under a third of the least one, so the bands are taken not to be inverted by it."]}, "run_times": {"relaxation_and_ground_state": ["The learned potential PET-MAD, first guess at the structure, which DFT may not use (10 atoms): 14 s on 4 vCPUs (Intel Xeon).", "r²SCAN+rVV10 single point (10 atoms, 24 k-points, spin-polarised): 2.5 min on 4 vCPUs (Intel Xeon).", "r²SCAN+rVV10 single point, 5 runs (spin-polarised, light settings): from 38 s (10 atoms, 120 k-points) to 3.0 min (20 atoms, 60 k-points) on 16 vCPUs (Intel Xeon), summing to 7.5 min.", "r²SCAN+rVV10 relaxation, 2 runs (10 atoms, spin-polarised): 6.5 min (216 k-points, 3 steps) and 27 min (100 k-points, 25 steps) on 16 vCPUs (Intel Xeon).", "r²SCAN+rVV10 single point, 23 runs (light settings): from 6 s (10 atoms, 120 k-points) to 73 s (20 atoms, 70 k-points, spin-polarised) on 16 vCPUs, summing to 13 min.", "r²SCAN+rVV10 relaxation, 7 runs (spin-polarised): from 22 s (10 atoms, 100 k-points, 2 steps) to 2.1 min (20 atoms, 24 k-points, 14 steps) on 16 vCPUs, summing to 7.5 min.", "r²SCAN+rVV10 single point with band energies, 3 runs (20 atoms, spin-polarised): from 40 s (3×3×3 k-mesh, bands at 12 k-points) to 3.5 min (48 k-points, bands at 104 k-points) on 16 vCPUs (Intel Xeon), summing to 6.0 min.", "r²SCAN+rVV10+SOC single point with band energies, 2 runs (20 atoms, 3×3×3 k-mesh): 2.5 min (bands at 12 k-points) and 3.7 min (with a search for the band edges over many further k-points) on 16 vCPUs (Intel Xeon).", "Together these used 20 vCPU-hours."]}}